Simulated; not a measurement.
{"material": "perovskite SrTiO₃ with 3 Ba for Sr in 4 formula units, in the lowest arrangement found, as a (110) film at 0% biaxial strain", "wanted": "its permittivity, soft modes and gap, as a capacitor's dielectric", "series": ["perovskite SrTiO₃ with 3 Ba for Sr in 4 formula units, in the lowest arrangement found, as a (hkl) film at 0% biaxial strain: the film's plane changes", "perovskite SrTiO₃ with n times 1 Ba for Sr, in the lowest arrangement found, as a (110) film at 0% biaxial strain: the share changes", "perovskite SrTiO₃ with 3 Ba for Sr in 4 formula units, in the lowest arrangement found, as a (110) film under biaxial strain: the strain changes"], "method": "Plane-wave PAW DFT in VASP 6.6.1 (a patched build, r10), at 0 K and without spin, in a neutral periodic cell, SrBa₃Ti₄O₁₂. It has a cutoff of 600 eV, mostly the GW potentials, a correction for Pulay stress, and 16 k-points, moved a quarter of a step off Γ. The learned potential PET-MAD searched for distortions from 33 shaken starts, and PBEsol relaxed its lowest 3 minima and went on from the lowest. Each functional relaxed the atoms and the lattice itself, and went on downhill wherever a vibration at Γ was unstable, alone or with a strain, whose stiffness was taken from the learned potential. So only distortions with this cell's period were tried. The film is a bulk cell with no surfaces, which can stretch and shear out of its plane. Its strain is counted from the stress-free cell's lattice in the same functional, made cubic at its own volume, and is positive in tension. Force constants are by central differences: along all 57 directions in PBEsol, and along the soft and polar ones (10 in r²SCAN+rVV10 and 11 in the LDA) in the others, with PBEsol's between the rest. Optical permittivities and Born charges are by perturbation theory, which VASP doesn't have for meta-GGAs. So each permittivity that is labelled r²SCAN+rVV10 has that functional's structure and forces, but PBEsol's optical part and Born charges on that structure. For fields of 1 MV/cm, the atoms are relaxed at fixed strain under the field's forces on their zero-field Born charges, with the symmetry that the field leaves. Gaps are on a finer mesh through Γ. A hybrid's is for the r²SCAN+rVV10 structure, as PBEsol's gap there plus the hybrid's change from it on a coarse mesh. The dielectric-dependent hybrid is PBE0 with its share of exact exchange set to 1 over PBEsol's mean optical permittivity there.", "definitions": "Permittivities are relative and at fixed strain, for one domain with classical ions at 0 K, and have no part from moving walls, hopping defects or carriers. a, b and c are the conventional axes of the ideal perovskite structure, as this cell deforms them. Where it shears them, values along a, b and c are along the three perpendicular directions that lie nearest to them. A mean is a third of the trace. A numerical range is for every force constant being 0.1 eV/Å² stiffer or softer, and a permittivity is given as over a value where a direction that carries a dipole is too flat to resolve. The permittivity between two fields is the change in electric displacement over the change in field, each applied to the relaxed cell. An axis's soft mode is the lowest transverse vibration that gives at least a tenth of the ions' permittivity along it, or else the one that gives most. Where several give about a tenth, a slight change in the forces can change which that is. Even with no strain, a film's plane can split equal vibrations, and so their share. A negative frequency is an imaginary one. A polar distortion is one that allows a polarisation which the ions on their ideal sites wouldn't, and may be only a dopant's off-centring. Shifts are from the nearest ideal sites, less the anions' mean shift. Their polarisation has no part from the electrons, and includes that of the atoms that move around a dopant or vacancy, which isn't ferroelectricity. Space groups hold within 0.012 Å, and coordinations are Hoppe's effective ones. A cell's framework is the bonds of the cations on Ti's sites, up to 1.3 times each one's mean length. The cell counts as its phase while it keeps most of the ideal framework's bonds, gains few others, and keeps roughly its shape, so it may be tilted, distorted, or rebuilt around a dopant.", "known_errors": ["Against measurements, where the first method is judged by marks that were set beforehand. In these checks alone, a cell with any polar distortion counts as having a 1/ε of 0, since none of the measured crystals is ferroelectric.", "1/ε of titanates and KTaO₃ at room temperature, in r²SCAN+rVV10, PBEsol and the LDA: 5 values are off by a mean 46%, 61% and 32%, or with signs −43%, −61% and −12% (mark 20%). That misses. Scored again afterwards, with each polar cell's own permittivity: 5 values are off by a mean 36%, 42% and 32%, or with signs −33%, −41% and −12%.", "1/ε of rutile, titanates and BaZrO₃ under 50 K, in r²SCAN+rVV10, PBEsol and the LDA: 6 values are off by a mean 32%, 49% and 31%, or with signs −27%, −49% and −2.7% (mark 20%). That misses.", "1/ε between undoped oxides or their axes, in r²SCAN+rVV10, PBEsol and the LDA: 20 changes are off by 23%, 24% and 26% of their mean size (mark 50%); the sign is right in 20, 20 and 20 of 20 (mark 80%). That passes. Scored again afterwards, with each polar cell's own permittivity: 20 changes are off by 24%, 26% and 26% of their mean size; the sign is right in 20, 19 and 20 of 20.", "1/ε with doping or alloying, in rutile, perovskites and MgO, where Al in rutile has only a sign, in r²SCAN+rVV10, PBEsol and the LDA: 7 changes are off by 132%, 122% and 136% of their mean size (mark 50%); the sign is right in 8, 5 and 7 of 10 (mark 80%). That misses. Scored again afterwards, with each polar cell's own permittivity: 7 changes are off by 62%, 72% and 63% of their mean size; the sign is right in 8, 6 and 7 of 10.", "Whether a crystal, alloy or strained film is ferroelectric when cold, in r²SCAN+rVV10, PBEsol and the LDA: it's right in 17, 15 and 17 of 19 (mark 80%). That passes.", "Anatase's soft mode under strain, with no measurement on strained rutile, in r²SCAN+rVV10, PBEsol and the LDA: 3 changes are off by 113%, 121% and 62% of their mean size (mark 50%); the sign is right in 3, 3 and 3 of 3 (mark 100%). That misses.", "SrTiO₃'s permittivity between ±1 MV/cm at room temperature, from a fit that is probably extrapolated, and which of two directions in rutile a field lowers more, in r²SCAN+rVV10, PBEsol and the LDA: 1 value is off by 39%, 54% and 17%, or with signs 39%, 54% and 17% (mark 30%); the sign is right in 1, 1 and 1 of 1 (mark 100%). That misses.", "Undoped oxides' soft modes at room temperature, in r²SCAN+rVV10, PBEsol and the LDA: 11 values are off by a mean 17%, 27% and 15%, or with signs −14%, −27% and −9% (mark 15%). That misses.", "Lattice constants from rutile to RuO₂, IrO₂ and SnO₂, in r²SCAN+rVV10, PBEsol and the LDA: 6 changes are off by 10%, 17% and 16% of their mean size (mark 20%); the sign is right in 6, 6 and 6 of 6 (mark 100%). That passes.", "Undoped oxides' lattice constants at room temperature, in r²SCAN+rVV10, PBEsol and the LDA: 12 values are off by a mean 0.2%, 0.3% and 1.2%, or with signs −0.2%, −0.3% and −1.2% (mark 0.5%). That passes.", "Undoped oxides' optical permittivity, which for the first method is PBEsol's on its structure, in r²SCAN+rVV10, PBEsol and the LDA: 7 values are off by a mean 15%, 16% and 15%, or with signs 15%, 16% and 15% (mark 10%). That misses.", "Undoped oxides' gaps, mostly optical ones, in HSE06, the dielectric-dependent hybrid, r²SCAN+rVV10, PBEsol and the LDA: 18 values are off by a mean 8%, 6%, 29%, 42% and 40%, or with signs −2.6%, 3.0%, −29%, −42% and −40% (mark 10%); 11 changes are off by 38%, 20%, 38%, 48% and 43% of their mean size (mark 50%); the sign is right in 10, 11, 10, 9 and 10 of 11 (mark 80%). That passes.", "Undoped SrTiO₃ is slightly ferroelectric here in r²SCAN+rVV10 and PBEsol, but not in the LDA, so a change that undoes this can raise its permittivity. The real crystal isn't polar even when cold, because of its ions' quantum motion, which is left out here.", "A ferroelectric cell's permittivity is that of one frozen domain. So a dopant or strain that makes it more polar can lower it here, and yet raise it at room temperature, by bringing the Curie point nearer. No such permittivity has a check against measurements.", "A finer k-mesh moved a soft mode's force constant by up to 0.1 eV/Å² in rutile, anatase and SrTiO₃, which is about 3% of a permittivity of 100, and 30% of one of 1,000. Equivalent axes can differ by as much. Four cases were repeated whole on finer meshes, which moved their gaps by under 1%.", "In the first 63 repeats in Quantum ESPRESSO, with other potentials, PBEsol's 1/ε differed by a median 3%. Soft crystals differed more: KTaO₃'s permittivity was about 330 here and 2,500 there, and BaO's 109 and 75.", "A doped cell is one arrangement, and not an average over them. So the arrangement, and the cell's shape, can decide the sign of a change, and of a trend with the share.", "The learned potential slightly favours polar forms. Of the first 135 cells that were searched again from another seed, two ended lower, by 1 and 4 meV per formula unit. "], "doubts": ["Some of these results are doubtful; see the notes after them."], "static_permittivity_normal_to_the_film": {"r²SCAN+rVV10": 51.8, "PBEsol": 58.5, "LDA": 102}, "static_permittivity_along_a_b_c": {"r²SCAN+rVV10": [66.7, 66.7, 67.6], "PBEsol": [75.1, 75.1, 75.6], "LDA": [131, 131, 133]}, "mean_static_permittivity": {"r²SCAN+rVV10": 67.0, "PBEsol": 75.3, "LDA": 131}, "principal_static_permittivities": {"r²SCAN+rVV10": [38.5, 80.8, 81.7], "PBEsol": [44.2, 89.8, 91.8], "LDA": [76.7, 158, 160]}, "optical_permittivity_along_a_b_c": {"PBEsol on the r²SCAN+rVV10 structure": [5.98, 5.98, 6.0], "PBEsol": [6.03, 6.03, 6.04], "LDA": [6.28, 6.28, 6.3]}, "normal to the film": {"static_permittivity's_numerical_range": {"r²SCAN+rVV10": [50.7, 53.0], "PBEsol": [57.0, 60.1], "LDA": [97.4, 106]}, "permittivity_between_fields_of_±1_MV_per_cm": {"r²SCAN+rVV10": 54.7, "PBEsol": 63.1, "LDA": 314}, "polarisation_gained_in_each_field_uC_per_cm2": {"r²SCAN+rVV10": [4.02, 5.49], "PBEsol": [4.47, 6.53], "LDA": [6.64, 48.8]}, "energy_stored_in_each_field_J_per_cm3": {"r²SCAN+rVV10": [1.94, 2.96], "PBEsol": [2.14, 3.58], "LDA": [3.01, 4.31]}}, "soft_mode_along_a_b_c_per_cm": {"r²SCAN+rVV10": [167, 167, 169], "PBEsol": [156, 156, 157], "LDA": [95, 95, 125]}, "its_share_of_the_ions'_permittivity": {"r²SCAN+rVV10": [0.22, 0.22, 0.29], "PBEsol": [0.21, 0.21, 0.29], "LDA": [0.17, 0.17, 0.34]}, "the_cell's_lowest_and_highest_optical_vibration_per_cm": {"PBEsol": [92, 781]}, "gap_eV": {"r²SCAN+rVV10": 2.64, "PBEsol": 2.22, "LDA": 2.04, "HSE06": 3.75, "dielectric-dependent hybrid": 3.75}, "dielectric-dependent_hybrid's_share_of_exact_exchange": 0.167, "space_group": {"r²SCAN+rVV10": "Pm, with a polar distortion", "PBEsol": "Pm, with a polar distortion", "LDA": "Pm, with a polar distortion"}, "a_b_c_A": {"r²SCAN+rVV10": [3.98, 3.98, 3.978], "PBEsol": [3.968, 3.968, 3.966], "LDA": [3.926, 3.926, 3.925]}, "angles_deg": {"r²SCAN+rVV10": [90.1, 90.1, 89.9], "PBEsol": [90.1, 90.1, 89.9], "LDA": [90.1, 90.1, 90.0]}, "volume_per_formula_unit_A3": {"r²SCAN+rVV10": 63.03, "PBEsol": 62.43, "LDA": 60.48}, "mean_polar_shift_of_Ti_along_a_b_c_A": {"r²SCAN+rVV10": [0.094, 0.094, -0.092], "PBEsol": [0.091, 0.091, -0.089], "LDA": [0.065, 0.065, -0.063]}, "polarisation_of_the_ions'_shifts_by_formal_charges_uC_per_cm2": {"r²SCAN+rVV10": 21.4, "PBEsol": 21.2, "LDA": 15.6}, "mean_angle_at_the_anions_that_join_octahedra_deg": {"r²SCAN+rVV10": 172.9, "PBEsol": 173.0, "LDA": 174.9}, "as_a_film": {"normal_along_a_b_c": [0.71, 0.71, 0.0], "mean_stress_in_the_plane_GPa": {"r²SCAN+rVV10": 0.2, "PBEsol": 0.2, "LDA": 0.1}, "energy_over_the_stress-free_cell_meV_per_formula_unit": {"r²SCAN+rVV10": -0.2, "PBEsol": -0.2, "LDA": -0.2}}, "what_explains_them_in_r²SCAN+rVV10": {"by_element": {"Ba": {"mean_bond_A": 2.819, "shortest_bond_A": 2.751, "coordination": 11.9, "largest_shift_A": 0.09, "mean_PBEsol_born_charge_along_a_b_c_e": [2.78, 2.78, 2.77]}, "Sr": {"mean_bond_A": 2.781, "shortest_bond_A": 2.691, "coordination": 11.7, "largest_shift_A": 0.13, "mean_PBEsol_born_charge_along_a_b_c_e": [2.6, 2.6, 2.61]}, "Ti": {"mean_bond_A": 1.955, "shortest_bond_A": 1.872, "coordination": 5.4, "largest_shift_A": 0.17, "mean_PBEsol_born_charge_along_a_b_c_e": [6.39, 6.39, 6.41]}, "O": {"largest_shift_A": 0.05, "mean_PBEsol_born_charge_along_a_b_c_e": [-3.04, -3.04, -3.05]}}, "framework's_bonds": {"ideal": 24, "lost": 0, "new": 0}, "valence_edge": {"over_the_mean_potential_at_the_oxygen_cores_eV": 122.09, "elements'_shares": {"O": 0.99}}, "conduction_edge": {"over_the_mean_potential_at_the_oxygen_cores_eV": 124.73, "elements'_shares": {"Ti": 0.9, "O": 0.08}}}, "changes": {"from": "perovskite SrTiO₃ with 3 Ba for Sr in 4 formula units, in the lowest arrangement found, stress-free", "1000 over the mean static permittivity": {"r²SCAN+rVV10": 0.5, "PBEsol": 0.5, "LDA": 1.2, "methods_agree_on_the_sign": "yes"}, "the gap, in eV": {"r²SCAN+rVV10": 0.02, "PBEsol": 0.02, "LDA": 0.03, "HSE06": 0.02, "dielectric-dependent hybrid": 0.03, "methods_agree_on_the_sign": "too close to tell"}}, "r²SCAN+rVV10_structure": {"cell_A": [[3.983, 3.983, -0.018], [3.978, -3.978, 0.0], [0.0, 0.0, -7.956]], "fractional_positions": {"Ba": "0.0055 0.0000 0.5027; 0.5049 0.5000 0.5026; 0.5048 0.5000 0.0024", "Sr": "0.0115 0.0000 0.0049", "Ti": "0.0152 0.5000 0.7607; 0.0157 0.5000 0.2553; 0.5162 0.0000 0.7604; 0.5171 0.0000 0.2551", "O": "0.9954 0.5000 0.4936; 0.9946 0.5000 0.9955; 0.2397 0.2511 0.7514; 0.4958 0.0000 0.4936; 0.2394 0.2507 0.2431; 0.4903 0.0000 0.9955; 0.2397 0.7489 0.7514; 0.2394 0.7493 0.2431; 0.7432 0.2457 0.7511; 0.7432 0.7543 0.7511; 0.7442 0.2449 0.2432; 0.7442 0.7551 0.2432"}}, "notes_on_the_results": {"doubts": ["The dopants have one of several orientations to the film, the same at every strain. In the stress-free cell, PBEsol's permittivity is 57.2 normal to this plane, and 57.2 to 96.9 over the planes that are equivalent without dopants or distortions.", "In the LDA a field of 1 MV/cm seems to switch the cell to another polarisation or form, which may even lie slightly lower, so the permittivity between the fields includes that jump, and may not be reversible.", "In r²SCAN+rVV10, PBEsol and the LDA the cell is polar, so its permittivity may be a frozen ferroelectric's, and far from that at room temperature."]}, "run_times": ["a search with the learned potential PET-MAD, 2 runs (20 atoms): 95 to 104 s each on 16 vCPUs (AMD EPYC).", "PBEsol relaxation in VASP, 8 runs (20 atoms): 145 to 537 s each on 16 vCPUs (AMD EPYC, Intel Xeon).", "PBEsol forces on displaced atoms in VASP, 8 runs (20 atoms): 933 to 1,445 s each on 16 vCPUs (AMD EPYC).", "r²SCAN+rVV10 relaxation in VASP, 2 runs (20 atoms): 1,012 to 1,176 s each on 16 vCPUs (AMD EPYC).", "PBEsol permittivity and Born charges by perturbation theory in VASP, 3 runs (20 atoms): 1,076 to 1,709 s each on 16 vCPUs (AMD EPYC).", "r²SCAN+rVV10 forces on displaced atoms in VASP, 9 runs (20 atoms): 607 to 1,128 s each on 16 vCPUs (AMD EPYC, Intel Xeon).", "r²SCAN+rVV10 relaxation under constant forces in VASP, 2 runs (20 atoms): 913 to 1,072 s each on 16 vCPUs (AMD EPYC, Intel Xeon).", "r²SCAN+rVV10 levels on a fine mesh in VASP (20 atoms): 392 s on 16 vCPUs (AMD EPYC).", "PBEsol relaxation under constant forces in VASP, 2 runs (20 atoms): 379 to 382 s each on 16 vCPUs (AMD EPYC).", "PBEsol levels on a fine mesh in VASP, 3 runs (20 atoms): 170 to 205 s each on 16 vCPUs (AMD EPYC).", "LDA relaxation in VASP, 2 runs (20 atoms): 342 to 351 s each on 16 vCPUs (AMD EPYC).", "LDA forces on displaced atoms in VASP, 4 runs (20 atoms): 152 to 805 s each on 16 vCPUs (AMD EPYC).", "LDA permittivity and Born charges by perturbation theory in VASP (20 atoms): 687 s on 16 vCPUs (AMD EPYC).", "LDA relaxation under constant forces in VASP, 2 runs (20 atoms): 171 to 915 s each on 16 vCPUs (AMD EPYC, Intel Xeon).", "LDA levels on a fine mesh in VASP (20 atoms): 176 s on 16 vCPUs (AMD EPYC).", "HSE06 single point in VASP, 2 runs (20 atoms): 239 to 292 s each on 32 vCPUs (Intel Xeon).", "dielectric-dependent hybrid single point in VASP (20 atoms): 475 s on 32 vCPUs (AMD EPYC)."]}